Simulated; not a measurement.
{"formula": "LiCaCoF6", "space_group": "C2/c", "property": "quasiparticle band gap", "method": {"name": "G₀W₀ from r²SCAN, without phonons or spin–orbit coupling, but for the values that name the coupling", "program": "VASP 6.6.1", "known_error": "In our tests on 16 magnetic insulators of 3d metals, G₀W₀ from r²SCAN missed the measured gap, mostly an optical one, by 0.35 eV on average and by 1.1 at worst, and was usually too narrow."}, "notes": ["The d orbitals of Co are filled as in the ground state, but neither r²SCAN nor G₀W₀ has a U.", "Excitations within a partly filled d shell can absorb light far below this gap.", "VASP gives the quasiparticle levels, in the ground state's magnetic order, and our own scripts extrapolate them in k-points and basis and interpolate them between k-points.", "Coordinates of k are in the reciprocal axes of the conventional cell.", "The remaining notes are on the crystal's structure and ground state.", "r²SCAN+U can choose the wrong magnetic order, or give one to a crystal that really has none.", "With a U, an order of the d orbitals can distort a crystal far more than it really does."], "caution": "Some of these results are doubtful; see the notes after them.", "values": {"band_gap_eV": 4.18, "gap_type": "direct, or nearly so", "valence_top_at": "zone-boundary point k = (0, 1, 0.5)", "conduction_bottom_at": "zone-boundary point k = (0, 1, 0.5)", "least_direct_gap_eV": 4.18, "numerical_error_eV": 0.17, "band_gap_with_spin_orbit_eV": 4.18, "band_gap_in_r²SCAN_eV": 1.09, "quasiparticle_weight_at_valence_top": 0.7, "quasiparticle_weight_at_conduction_bottom": 0.67}, "structure": {"cell": {"a": 5.115, "b": 8.706, "c": 9.84, "beta": 90.2}, "sites": [["Li", "4e", 0, 0.3306, 0.25], ["Ca", "4a", 0, 0, 0], ["Co", "4e", 0, 0.6668, 0.25], ["F", "8f", 0.1446, 0.493, 0.8599], ["F", "8f", 0.1697, 0.1849, 0.8611], ["F", "8f", 0.1872, 0.1744, 0.3602]], "relaxed_in": "r²SCAN+U (U = 2.3 eV on Co)", "starting_structure": "a calculated one from the Materials Project"}, "ground_state": {"method": "r²SCAN+U", "program": "our DFT code", "energy_above_hull_meV_per_atom": 7, "band_gap_eV": 2.49, "magnetic_order": "antiferromagnetic", "kind_of_order_is_decided_in_this_method": false}, "notes_on_the_results": {"notes": ["Other k-points, in another valley or along a flat band, lie so near an edge in energy that whether the gap is direct is too close to tell.", "By their charge within the atoms' spheres, the states at the top are 74% Co d and 19% F p, and those at the bottom 83% Co d and 11% F p. In these runs r²SCAN's own gap is 1.09 eV, and these two states lie 1.22 eV apart in it. The electrons' permittivity ε∞, in the RPA on r²SCAN's orbitals, is 2.3 on the finest mesh. The quasiparticles' weights Z are 0.70 at the top and 0.67 at the bottom.", "Convergence: meshes of 8 and 12 k-points, with the screening and the empty bands cut off at 100 eV, put the two edge states 4.36 eV apart. Extrapolating the mesh changes that by −0.01 eV, and extrapolating the basis by −0.17 eV. These steps are numerical, and only their sum is G₀W₀'s gap. The basis's effect was found on a coarse mesh, with cutoffs of up to 370 eV, and carried to these states by a fit on their orbitals. The gap's numerical error is about ±0.17 eV, mostly from the basis.", "With spin–orbit coupling and the spins along c, the gap is 4.18 eV. The shifts are those of like states in self-consistent r²SCAN+U, at the edges' k-points and others near them in energy. That run has a U of 4 eV, starts from the collinear filling of the d orbitals, and tries no other.", "The remaining notes are on the crystal's structure and ground state.", "The crystal's relaxation began in space group P-31c with 18 atoms in the primitive cell, and didn't keep that symmetry.", "The magnetic order is undecided, since the lowest states are too close to rank with confidence.", "The gap depends on the order: in r²SCAN+U and on the same k-points, another state, with a net moment of 4.0 μB per formula unit, has a gap that is 0.06 eV narrower."]}, "run_times": {"this_property": ["Our DFT code, r²SCAN+U single point with band energies (18 atoms, 180 k-points, bands at 3 k-points, spin-polarised): 25 s on 16 vCPUs (AMD EPYC)."]}}